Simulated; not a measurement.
{"formula": "Ca2Pd2Bi", "space_group": "Immm", "property": "relaxed structure and formation energy", "method": {"name": "r²SCAN", "program": "dft", "known_error": "On compounds other than oxides and halides in our tests, it missed measured formation enthalpies by 0.06 eV per atom and volumes by 1.6% on average. Its competing phases and elements may have used any of our builds. Put on one zero, their energies agreed within 0.13 meV per atom in nine of ten, but about one magnetic run in fifty ended in another state."}, "notes": ["A learned potential took the relaxation's first steps, and DFT finished it. No distortion of lower symmetry was looked for, except any that an order of spins or orbitals brings, so the crystal may be unstable against one.", "The values with spin–orbit coupling rest on a further run, with no atom moved. All the others leave it out. In our tests on four compounds of Pb, formation energies lay 0.12 eV per atom below measured enthalpies on average without the coupling, and 0.03 below with it.", "The hull is built from a list of measured and predicted phases of these elements, in the same method. Most of those were relaxed by a learned potential and then loosely by DFT, which in a few left the potential's cell as it was.", "In our tests the cohesive energies of 22 transition metals missed by 0.4 eV per atom on average, and a compound carries its elements' errors in proportion.", "Without spin–orbit coupling, which lowers free atoms of Tl, Pb, Bi and Po, the cohesive energy is too high.", "The states at the Fermi level are averaged over about 0.1 eV.", "The formation energy is relative to fcc Ca, fcc Pd (ferromagnetic in r²SCAN, unlike the real metal; the moments lower that metal by about 10 meV per Pd atom) and rhombohedral Bi.", "Our list of phases has no other structure of this formula, so none was compared."], "values": {"formation_energy_eV_per_atom": -0.794, "energy_above_hull_meV_per_atom": 48, "cohesive_energy_eV_per_atom": 3.72, "band_gap_eV": 0.0, "states_at_fermi_level_per_eV_per_atom": 0.37, "unenhanced_sommerfeld_coefficient_mJ_per_K2_per_mol_of_atoms": 0.88, "density_g_per_cm3": 7.09, "volume_Å3_per_atom": 23.5, "magnetic_order": "none", "formation_energy_with_spin_orbit_eV_per_atom": -0.769, "band_gap_with_spin_orbit_eV": 0.0, "states_at_fermi_level_with_spin_orbit_per_eV_per_atom": 0.38, "dimensions_of_bonding": 3, "is_polar": false, "nearest_neighbours_Å": {"Pd–Pd": 2.67, "Pd–Bi": 2.82, "Ca–Pd": 3.04}, "neighbours": {"Ca": "6 Pd (2 at 3.04 and 4 at 3.18 Å), 4 Bi (2 at 3.43 and 2 at 3.45 Å) and 1 Ca at 3.48 Å", "Pd": "2 Pd at 2.67 and 3.25 Å, 2 Bi at 2.82 Å and 6 Ca (2 at 3.04 and 4 at 3.18 Å)", "Bi": "4 Pd at 2.82 Å and 8 Ca (4 at 3.43 and 4 at 3.45 Å) [distorted icosahedron]"}, "lowest_mixture_of_other_formulas": [{"formula": "CaPd2", "space_group": "Fd-3m", "share_of_atoms": 0.4, "formation_energy_eV_per_atom": -0.716, "structure_is_from": "the Materials Project"}, {"formula": "Ca3PdBi2", "space_group": "Pnma", "share_of_atoms": 0.4, "formation_energy_eV_per_atom": -0.979, "structure_is_from": "Alexandria"}, {"formula": "CaPdBi", "space_group": "Pnma", "share_of_atoms": 0.2, "formation_energy_eV_per_atom": -0.82, "structure_is_from": "the Materials Project"}], "energy_above_that_mixture_meV_per_atom": 48}, "structure": {"cell": {"a": 4.613, "b": 5.918, "c": 8.608}, "sites": [["Ca", "4i", 0, 0, 0.2981], ["Pd", "4g", 0, 0.2742, 0], ["Bi", "2b", 0, 0.5, 0.5]], "relaxed_in": "r²SCAN", "before_relaxation": {"source": "a calculated one from the Alexandria database", "space_group": "Immm", "cell": {"a": 4.67, "b": 5.937, "c": 8.673}, "sites": [["Ca", "4i", 0, 0, 0.2986], ["Pd", "4g", 0, 0.273, 0], ["Bi", "2b", 0, 0.5, 0.5]]}}, "notes_on_the_results": {"notes": ["The relaxed crystal is itself among the listed phases, one from Alexandria.", "No lower state came from starting with parallel spins."]}, "run_times": {"relaxation_and_ground_state": ["The learned potential PET-MAD, first guess at the structure, which DFT may not use (5 atoms): 12 s on 4 vCPUs (AMD EPYC).", "r²SCAN single point, 5 runs (5 atoms): from 7 s (72 k-points, spin-polarised) to 15 s (756 k-points) on 4 vCPUs (AMD EPYC), summing to 53 s.", "r²SCAN relaxation (5 atoms, 384 k-points, 5 steps): 16 s on 4 vCPUs (AMD EPYC).", "r²SCAN relaxation (5 atoms, 756 k-points, 5 steps): 12 s on 16 vCPUs (AMD EPYC).", "r²SCAN single point with band energies (5 atoms, 576 k-points, bands at 300 k-points): 9 s on 16 vCPUs (AMD EPYC).", "r²SCAN single point with density of states (5 atoms, 256 k-points, 2,048-point k-mesh for the density of states): 13 s on 4 vCPUs (AMD EPYC).", "r²SCAN+SOC single point with density of states (5 atoms, 256 k-points, 2,048-point k-mesh for the density of states): 24 s on 16 vCPUs (AMD EPYC).", "Together these used 18 vCPU-minutes."]}}